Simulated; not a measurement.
{"formula": "C30H28N6NiO4S2", "space_group": "P-1", "property": "effective masses", "method": {"name": "r²SCAN+rVV10 without spin–orbit coupling or phonons, as the bare bands' conductivity masses, averaged over each edge's carriers at 300 K", "program": "The DFT code and BoltzTraP2 26.3.1"}, "notes": ["A carrier's mass is the harmonic mean over directions.", "The distance to the next band is the least at one k-point, among the states within 0.1 eV of the edge.", "A density-of-states mass gives the effective density of states at 300 K, and can lie under the conductivity mass where a band isn't parabolic.", "Values are capped at 50 mₑ. A heavier mass is only rough, and the interpolation's noise can make it far too light.", "Coordinates of k are in the reciprocal axes of the conventional cell."], "caution": "Some of these results are doubtful; see the notes after them.", "values": {"electron_mass_mₑ": 6.0, "electron_masses_by_direction_mₑ": {"at 5° from a": 2.3, "at 13° from the normal to the ac plane": 17, "normal to the ab plane": "over 50"}, "electron_density_of_states_mass_mₑ": 5.4, "effective_density_of_conduction_states_at_300_K_per_cm3": 3.2e+20, "conduction_bottom_at": "zone-boundary point k = (0.5, 0, 0)", "distance_to_the_next_conduction_band_eV": 0.24, "hole_mass_mₑ": 22, "hole_masses_by_direction_mₑ": {"at 4° from b": 9.0, "at 19° from the normal to the bc plane": "over 50", "at 13° from the normal to the ab plane": "over 50"}, "hole_density_of_states_mass_mₑ": 10, "effective_density_of_valence_states_at_300_K_per_cm3": 8e+20, "valence_top_at": "zone-boundary point k = (0, 0, 0.5)", "distance_to_the_next_valence_band_eV": 0.21}, "structure": {"cell": {"a": 6.749, "b": 7.454, "c": 14.082, "alpha": 99.85, "beta": 92.76, "gamma": 103.81}, "sites": [["N", "2i", 0.0435, 0.8466, 0.0907], ["N", "2i", 0.0591, 0.155, 0.8264], ["N", "2i", 0.3506, 0.0811, 0.7639], ["H", "2i", 0.0588, 0.4383, 0.7832], ["H", "2i", 0.0321, 0.12, 0.6487], ["H", "2i", 0.0655, 0.2181, 0.49], ["H", "2i", 0.115, 0.5186, 0.6289], ["H", "2i", 0.2008, 0.0812, 0.2656], ["H", "2i", 0.2349, 0.758, 0.6233], ["H", "2i", 0.2515, 0.7449, 0.016], ["H", "2i", 0.2714, 0.6705, 0.7307], ["H", "2i", 0.2842, 0.7084, 0.4723], ["H", "2i", 0.3186, 0.8146, 0.3168], ["H", "2i", 0.4056, 0.3089, 0.4291], ["H", "2i", 0.4711, 0.0292, 0.7803], ["H", "2i", 0.4701, 0.5909, 0.0579], ["H", "2i", 0.454, 0.6769, 0.8757], ["Ni", "1a", 0, 0, 0], ["C", "2i", 0.0717, 0.5088, 0.1965], ["C", "2i", 0.1181, 0.3632, 0.2348], ["C", "2i", 0.1634, 0.7325, 0.0778], ["C", "2i", 0.1627, 0.663, 0.6693], ["C", "2i", 0.181, 0.1566, 0.6219], ["C", "2i", 0.2015, 0.2135, 0.5329], ["C", "2i", 0.1976, 0.5904, 0.1302], ["C", "2i", 0.2182, 0.0846, 0.8332], ["C", "2i", 0.2882, 0.2946, 0.2075], ["C", "2i", 0.3549, 0.1457, 0.6763], ["C", "2i", 0.3705, 0.5242, 0.1067], ["C", "2i", 0.3922, 0.2628, 0.4979], ["C", "2i", 0.4165, 0.3785, 0.145], ["C", "2i", 0.4351, 0.7479, 0.4473], ["C", "2i", 0.4534, 0.8077, 0.3597], ["O", "2i", 0.0103, 0.2733, 0.2994], ["O", "2i", 0.3275, 0.1478, 0.2438], ["S", "2i", 0.2803, 0.9961, 0.9333]], "relaxed_in": "r²SCAN+rVV10", "starting_structure": "a measured one from the Crystallography Open Database"}, "ground_state": {"method": "r²SCAN+rVV10", "program": "dft", "energy_above_hull_meV_per_atom": 245, "magnetic_order": "none"}, "notes_on_the_results": {"notes": ["Electrons, whose edge lies at the zone-boundary point k = (0.5, 0, 0): 2.28 mₑ at 5° from a, 17.1 at 13° from the normal to the ac plane and 710 normal to the ab plane, with a harmonic mean of 6.02. Their density-of-states mass, with all bands and valleys, is 5.44 mₑ. At the edge's own wavevector, the next band lies 0.43 eV higher. Among the states within 0.1 eV of the edge, that vertical distance falls to about 0.24 eV.", "Holes, whose edge lies at the zone-boundary point k = (0, 0, 0.5): 9.04 mₑ at 4° from b, 59 at 19° from the normal to the bc plane and 160 at 13° from the normal to the ab plane, with a harmonic mean of 22.4. Their density-of-states mass, with all bands and valleys, is 10.1 mₑ. At the edge's own wavevector, the next band lies 0.26 eV lower. Among the states within 0.1 eV of the edge, that vertical distance falls to about 0.21 eV.", "HSE06 puts the conduction bottom at zone-boundary point k = (0, 0, 0.5), so the electrons' masses may differ from these.", "HSE06 puts the valence top at zone-boundary point k = (0.5, 0, 0), so the holes' masses may differ from these.", "The gap of these bands, 1.62 eV, is well under HSE06's with spin–orbit coupling, 2.86, so their edges may be other states than the real ones, or have other shapes.", "The remaining notes are on the crystal's structure and ground state.", "Its volume ends 5% smaller than in the measured structure from which it began. The calculation leaves out thermal and zero-point expansion.", "In our tests on crystals of molecules, so narrow a gap in r²SCAN+rVV10 was typically 40 to 50% narrower than HSE06's."], "on_the_method": {"known_error": "We have no test on crystals of molecules or on bands as narrow as its electrons' and holes', whose masses depend strongly on the functional, and whose real carriers often hop as small polarons."}}, "run_times": {"this_property": ["r²SCAN+rVV10 single point with band energies, 4 runs (71 atoms, 18 k-points): from 33 s (bands at 50 k-points) to 1.9 min (bands at 320 k-points) on 16 vCPUs, summing to 4.6 min.", "BoltzTraP2, band interpolation and Boltzmann transport (71 atoms, 6 bands, 239 irreducible k-points): 3 s on 4 vCPUs (AMD EPYC).", "Together these used 74 vCPU-minutes."]}}